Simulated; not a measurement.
{"formula": "BaLaAu2Sn2", "space_group": "P-3m1", "property": "optical response and colour of a metal", "method": {"name": "r²SCAN", "program": "dft", "known_error": "In our tests on 21 metals, its reflectance near 633 nm missed the measured one by 4 percentage points in the median, but by 19 to 28 in copper, TiN and AuAl₂, and in an earlier test by 38 in VN."}, "notes": ["The spectrum is that of independent particles, without local fields or spin–orbit coupling. The free electrons' damping isn't calculated, but taken as 0.1 eV. The transitions between bands are smeared by 0.1 eV, and their lifetimes, which would smooth peaks and dips, are left out.", "A reflectance is a flat surface's at normal incidence, and the colour is that of its mirror reflection in daylight. They and ε are means over polarisations. The film is free-standing and has that mean ε, and the sunlight is AM1.5G. The sphere is far smaller than the wavelength, and a value for a range is a mean over photon energy. The dip is the lowest clear local minimum from 390 to 750 nm, and its place is only rough.", "r²SCAN puts the filled d bands of Au too high, so any transitions from them begin too low, in a true metal by some tenths of an eV. These are the figures of the magnetic order that is given, and can change much with that order. The plasma energy and colour can be far off if the moments are false. r²SCAN misplaces the f levels of La, so the transitions from or to them are unreliable.", "The lowest plasmon is taken as the first energy at which ε₁ rises through zero with an ε₂ under 2, or under 5 if that zero is sharp. The strongest peak of energy loss can lie far higher. Over 8 eV ε₁ often grazes zero, so the plasmon can be many eV wide, and another zero could have counted. Its energy hasn't been tested against measurement."], "caution": "The crystal's structure or ground state is in some doubt; see the notes after the results.", "structure": {"cell": {"a": 4.801, "c": 8.738}, "sites": [["Ba", "1a", 0, 0, 0], ["La", "1b", 0, 0, 0.5], ["Au", "2d", "1/3", "2/3", 0.2902], ["Sn", "2d", "1/3", "2/3", 0.7242]], "relaxed_in": "r²SCAN", "starting_structure": "a calculated one from the Alexandria database"}, "values": {"unscreened_plasma_energy_of_free_electrons_eV": 2.6, "least_unscreened_plasma_energy_over_polarisations_eV": 2.17, "polarisation_of_plasmon_and_onset": "across c", "lowest_plasmon_eV": 11.26, "interband_onset_eV": null, "reflectance_percent": {"450 nm": 36, "550 nm": 38, "633 nm": 50, "650 nm": 52}, "permittivity_at_633_nm": {"ε1": -2.8, "ε2": 11}, "dip_in_reflectance": {"wavelength_nm": 400, "reflectance_percent": 33}, "interband_ε2": {"0.5 eV": 23, "0.75 eV": 24, "1 eV": 22, "1.25 eV": 31, "1.5 eV": 25, "2 eV": 10, "3 eV": 8.6, "5 eV": 7.4}, "plasmonic_quality_−ε1/ε2_at_633_nm": 0.25, "colour_CIELAB": {"L*": 69, "a*": 6, "b*": 5, "C*": 8}, "sunlight_absorbed_by_an_opaque_piece_percent": 51, "daylight_through_a_10_nm_film_percent": 42, "width_of_hyperbolic_range_eV": 0.0, "absorption_of_a_small_sphere_in_water_um2_per_um3": {"400 to 700 nm": 21, "700 to 1350 nm": 5.5}, "mean_interband_ε2_from_800_to_2500_nm": 25}, "ground_state": {"method": "r²SCAN", "program": "dft", "energy_above_hull_meV_per_atom": 15, "magnetic_order": "ferromagnetic", "kind_of_order_is_decided_in_this_method": false}, "notes_on_the_results": {"notes": ["The free electrons' plasma energy is 2.60 eV (2.8 across c and 2.2 along c). The plasmon is given for light polarised across c, where the crystal conducts best. That polarisation's ε₁ first rises through zero at 0.54 eV, but with an ε₂ of 30 that is too damped to count as a plasmon. The lowest zero that is sharp, or has little loss, is the plasmon at 11.26 eV.", "Up to 8 eV, the mean ε₂ of the transitions between bands has local peaks of 32 at 1.3 eV and 12 at 3.6 eV. For light polarised across c, the ε₂ of the transitions between bands is already over 1 at 0.3 eV, the lowest energy that is looked at, so no onset is given. A clear window, in which it stays under 1 just above the plasmon, is looked for only where the plasmon lies under 5 eV.", "At 633 nm, depending on the polarisation, it reflects 53% across c and 44% along c, a contrast of 8 points by the unrounded values.", "The absorption of a small sphere of it in water has no strong, clear peak between 0.5 and 5 eV, but rises to 62 μm² per μm³ by 5 eV. The sphere's plasmon needs ε₁ near −3.5 and a small ε₂.", "From 3.67 eV to 5.21 eV, ε₁ is negative for one polarisation and positive for another, and that is the widest of several such stretches. But to count as hyperbolic it has to be larger in size than ε₂ in both, and no such range is 0.05 eV wide. Within that stretch it comes nearest at 5.04 eV, where ε is −2.5 + 7.8i across c and 1.1 + 6.4i along c.", "The remaining notes are on the crystal's structure and ground state.", "The magnetic order is undecided, since a rougher run with opposed spins, which are slight within the atomic spheres, ended near or below parallel spins and wasn't followed up. DFT often gives a metal weak moments that the real one lacks, so this one's may not be real."]}, "run_times": {"this_property": ["r²SCAN single point with independent-particle optics (6 atoms, 576 k-points, 109 bands, k·p interpolation between the k-points, spin-polarised): 2.3 min on 4 vCPUs (AMD EPYC)."]}}